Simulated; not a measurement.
{"formula": "K3Tl2Br5", "space_group": "C2/m", "property": "effective masses", "method": {"name": "r²SCAN+rVV10 without spin–orbit coupling or phonons, as the bare bands' conductivity masses, averaged over each edge's carriers at 300 K", "program": "The DFT code and BoltzTraP2 26.3.1"}, "notes": ["A carrier's mass is the harmonic mean over directions.", "The distance to the next band is the least at one k-point, among the states within 0.1 eV of the edge.", "Spin–orbit coupling on its heavy atoms can change the masses markedly.", "Coordinates of k are in the reciprocal axes of the conventional cell.", "The remaining notes are on the crystal's structure and ground state.", "Without spin–orbit coupling, the gap in r²SCAN+rVV10 of a halide of Tl or Pb is typically about 10% too narrow.", "With spin–orbit coupling a gap in r²SCAN+rVV10 is usually too narrow, so it needn't be nearer the real one than the gap without."], "caution": "Some of these results are doubtful; see the notes after them.", "structure": {"cell": {"a": 16.847, "b": 4.384, "c": 12.073, "beta": 126.97}, "sites": [["K", "2a", 0, 0, 0], ["K", "4i", 0.3887, 0, 0.6275], ["Tl", "4i", 0.1708, 0, 0.7703], ["Br", "2d", 0, 0.5, 0.5], ["Br", "4i", 0.2089, 0, 0.3005], ["Br", "4i", 0.3952, 0, 0.0795]], "relaxed_in": "r²SCAN+rVV10", "starting_structure": "a calculated one from the Alexandria database"}, "values": {"electron_mass_mₑ": 0.85, "electron_masses_by_direction_mₑ": {"along b": 0.51, "at 10° from a": 0.72, "at 10° from the normal to the ab plane": 4.8}, "electron_density_of_states_mass_mₑ": 1.3, "effective_density_of_conduction_states_at_300_K_per_cm3": 3.8e+19, "conduction_bottom_at": "zone-boundary point k = (1, 0, 0)", "distance_to_the_next_conduction_band_eV": 0.33, "hole_mass_mₑ": 3.7, "hole_masses_by_direction_mₑ": {"at 8° from the normal to the ab plane": 2.5, "along b": 2.9, "at 8° from a": 15}, "hole_density_of_states_mass_mₑ": 3.6, "effective_density_of_valence_states_at_300_K_per_cm3": 1.7e+20, "valence_top_at": "zone-boundary point k = (1, 0, 0)", "distance_to_the_next_valence_band_eV": 0.07}, "ground_state": {"method": "r²SCAN+rVV10", "program": "dft", "energy_above_hull_meV_per_atom": 72, "magnetic_order": "none"}, "notes_on_the_results": {"on_the_method": {"known_error": "We have no test on bands as narrow as its holes', whose masses depend strongly on the functional, and whose real carriers often hop as small polarons."}}, "run_times": {"this_property": ["r²SCAN+rVV10 single point with band energies, 5 runs (10 atoms, 36 k-points): from 4 s (bands at 50 k-points) to 22 s (bands at 284 k-points) on 16 vCPUs, summing to 59 s.", "BoltzTraP2, band interpolation and Boltzmann transport (10 atoms, 5 bands, 562 irreducible k-points): 5 s on 4 vCPUs (Intel Xeon).", "Together these used 16 vCPU-minutes."]}}